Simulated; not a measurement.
{"formula": "Sc3Ru4In", "space_group": "R-3m", "property": "orbital make-up of the electronic states", "method": {"name": "r²SCAN, with Löwdin's projections of the states", "program": "our DFT code", "known_error": "In our tests on 61 crystals, our DFT code and VASP agreed within 0.05 eV on a centre and 1 point on a share nine times in ten, but another choice of orbitals often changes a share by 10 to 60% of itself, and typically moves a centre by 0.1 eV, or by 0.3 for an early metal's d and 0.7 for a metal's p."}, "notes": ["Our DFT code projects the states on free atoms' orbitals, made orthogonal by Löwdin's method, and our own script averages over energy, so counts and shares are approximate.", "A shell's centre is the mean energy of the middle 80% of its filled states, over all its element's atoms, and its marks are the means around their 10% and 90% points. Its count includes its share of the bonds, so a formally empty shell has one too.", "Energies are from the Fermi level, and states are counted down to −12 eV, or −17 for Sc 3d, In 5s and In 5p. A shell may have gaps between its marks, so its centre is a mean and needn't be a level. Weight in a distant band can pull a mark far out, and the centre too.", "Densities of states are of both spins, and are converged to about 5%, except beside narrow peaks and in dips. Those at the Fermi level are averaged over about 0.1 eV, so beside a steep edge they take in its tail.", "The rest of the states lies in shells that aren't named, such as most elements' outer s, or in no orbital, as between the atoms. Most metals' empty p shells aren't projected on, so their neighbours' counts and shares take in part of that weight.", "The d shell of Sc is wide enough to take in part of the neighbours' states, so its weight in the filled states and at the Fermi level can be too high.", "These states are calculated without spin–orbit coupling, which would split In 5p."], "structure": {"cell": {"a": 4.524, "c": 22.093}, "sites": [["Sc", "3a", 0, 0, 0], ["Sc", "6c", 0, 0, 0.2486], ["Ru", "6c", 0, 0, 0.1242], ["Ru", "6c", 0, 0, 0.3752], ["In", "3b", 0, 0, 0.5]], "relaxed_in": "r²SCAN", "starting_structure": "a calculated one from the Alexandria database"}, "values": {"filled_shells": {"Sc 3d": {"electrons_per_atom": 1.8, "centre_eV": -1.84, "lower_mark_eV": -3.4, "upper_mark_eV": -0.5}, "Ru 4d": {"electrons_per_atom": 7.5, "centre_eV": -1.66, "lower_mark_eV": -3.1, "upper_mark_eV": -0.5}, "In 5s": {"electrons_per_atom": 1.1, "centre_eV": -6.41, "lower_mark_eV": -7.4, "upper_mark_eV": -2.4}, "In 5p": {"electrons_per_atom": 2.1, "centre_eV": -3.03, "lower_mark_eV": -4.4, "upper_mark_eV": -0.9}}, "states_at_the_fermi_level_per_eV_per_atom": 0.74, "mean_states_per_eV_per_atom_in_ranges_from_the_fermi_level": {"−1.5 to 0 eV": 1.5, "−0.3 to 0 eV": 0.87, "0 to 0.3 eV": 0.62, "0 to 1.5 eV": 0.34}, "shares_at_the_fermi_level_percent": {"Ru 4d": 66, "Sc 3d": 14, "In 5p": 5, "In 5s": 2, "the rest": 13}, "states_at_the_fermi_level_per_eV_per_atom_of_its_element": {"Sc 3d": 0.28, "Ru 4d": 0.98, "In 5s": 0.14, "In 5p": 0.28}}, "ground_state": {"method": "r²SCAN", "program": "our DFT code", "energy_above_hull_meV_per_atom": 36, "magnetic_order": "none"}, "notes_on_the_results": {"notes": ["Within 1.5 eV of the Fermi level the density of states, per eV and atom and averaged over about 0.1 eV, is highest (1.90) at −0.90 eV. Within 1.5 eV of the Fermi level it is lowest (0.005) at +1.25 eV."]}, "run_times": {"this_property": ["Our DFT code, r²SCAN single point with density of states (8 atoms, 9×9×9 k-mesh, 17×17×17 k-mesh for the density of states): 25 s on 16 vCPUs (AMD EPYC)."]}}